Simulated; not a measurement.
{"formula": "Ba2Au12Ga7", "space_group": "P-3", "property": "plasma frequency and Fermi velocity", "method": {"name": "r²SCAN", "program": "The DFT code and BoltzTraP2 26.3.1", "known_error": "In our tests on 28 metals, its plasma frequencies missed the measured ones by 13% in the median and were mostly too high, most of all in the magnets Fe and FeSn, at 1.7 and 2.6 times the measured."}, "notes": ["BoltzTraP2 interpolated the bands from 6556 irreducible k-points. The sums over the Fermi surface are at 300 K, without spin–orbit coupling. The plasma frequency is Drude's, unscreened. All electrons are taken to have one mean free path λ, which isn't calculated. Correlations that make electrons heavier are left out."], "values": {"plasma_frequency_eV": 3.64, "rms_fermi_velocity_1e5_m_per_s": 5.12, "resistivity_times_mean_free_path_1e-16_ohm_m2": 20.5, "lowest_plasma_frequency_eV": 3.31, "highest_plasma_frequency_eV": 4.22, "resistivity_times_mean_free_path_along_best_axis_1e-16_ohm_m2": 16.0, "resistivity_times_mean_free_path_along_worst_axis_1e-16_ohm_m2": 24.0}, "structure": {"cell": {"a": 10.351, "c": 4.562}, "sites": [["Ba", "2d", "1/3", "2/3", 0.2623], ["Au", "6g", 0.0659, 0.4488, 0.742], ["Au", "6g", 0.1257, 0.8705, 0.2989], ["Ga", "1a", 0, 0, 0], ["Ga", "6g", 0.1019, 0.7163, 0.7893]], "relaxed_in": "r²SCAN", "starting_structure": "a calculated one from the Alexandria database"}, "ground_state": {"method": "r²SCAN", "program": "dft", "energy_above_hull_meV_per_atom": 55, "magnetic_order": "none"}, "notes_on_the_results": {"notes": ["The plasma frequency is 3.31 eV in the ab plane and 4.22 along c, with a root mean square of 3.64. On their own k-mesh, these sums have 0.39 states per eV and atom at the Fermi level.", "The resistivity times λ is 24.0 × 10⁻¹⁶ Ω m² in the ab plane and 16.0 along c, with a harmonic mean of 20.5."]}, "run_times": {"this_property": ["r²SCAN single point with band energies, 24 runs (21 atoms, 144 k-points): from 38 s (bands at 38 k-points) to 4.5 min (bands at 596 k-points) on 16 vCPUs, summing to 52 min.", "BoltzTraP2, band interpolation and Boltzmann transport, 5 runs (21 atoms): from 3 s (10 bands, 38 irreducible k-points) to 18 s (11 bands, 1,816 irreducible k-points) on 4 vCPUs (AMD EPYC), summing to 34 s.", "BoltzTraP2, band interpolation and Boltzmann transport (21 atoms, 11 bands, 6,556 irreducible k-points): 2.7 min on 32 vCPUs (AMD EPYC).", "Together these used 15 vCPU-hours."]}}